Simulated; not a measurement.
{"material": "amorphous Zn₀.₆Si₀.₄O₁.₄ on 4H-SiC", "family": "amorphous insulators on GaN and silicon carbide", "design": {"channel": "4H-SiC", "host": "Zn", "guest": "Si", "share": 0.4, "nitrogen": 0}, "what": "one periodic stack of amorphous Zn₀.₆Si₀.₄O₁.₄ and 4H-SiC(0001), with two interfaces", "formula": "Zn30C120H24O82Si140", "method": "Quenched from the melt with the learned potential PET-MAD, and partly relaxed in r²SCAN with the channel's inner planes held. The barriers use this stack's line-up, HSE06 edges for the channel, and dielectric-dependent PBE0 edges for the vibrating glass. The channel is two mirrored halves, whose backs are capped with hydrogen and face each other across a gap.", "check_against_measurements": {"summary": "Barriers for holes were compared with 18 photoemission values from three groups, mostly of simple oxides on GaN. A change of insulator within one group's values was 0.63 eV off, against 1.03 eV for predicting no change, but among the metal oxides alone it was hardly better than predicting no change. Barriers for electrons failed the same check (1.6 eV off, no better than no change), and oxynitrides, the interface's own dipole and the other properties are unchecked.", "properties": {"barrier for holes": {"bar": "missed, with an error in a change of 0.63 eV, where 0.5 was allowed and predicting no change gives 1.03", "least_change_taken_as_resolved": "0.65 eV"}}, "failed": {"barrier for electrons": "an error in a change of 1.63 eV, against a bar of 0.50 and 1.60 for predicting no change"}}, "known_limit": "Against 12 measured cases on GaN and SiC, ten of this method's conduction edges were within about 0.8 eV, as often high as low. MgO's was about 3 eV too low, and that of an oxide of Al and Ti 1.5 eV too high. So a change in the barrier for electrons between insulators was no better than predicting none.", "caveats": ["By our own rule, a cell is partly crystallised if its cations' strongest Bragg peak is over half a perfect crystal's. Glassy ones have 0.15 to 0.4 of it, and some lie between.", "The hybrid's gaps of these glasses can miss those of real films by about 2 eV either way. Silica's is 9.9 eV against a measured 8.9 (Afanas'ev and Stesmans, 2000), and MgO's barriers on GaN are 2.3 eV for holes and 0.1 for electrons, against a measured 1.2 and 2.8 (Supardan and colleagues, 2019)."], "quench_ps": 13.8, "partly_crystallised": false, "strongest_bragg_peak_of_the_cations": 0.203, "barriers_ev": {"electrons": 0.07, "holes": 2.683}, "r2scan_gap_at_one_k_point_ev": 2.345, "largest_force_left_ev_angstrom": 0.276, "structure_from_learned_potential": {"lattice_angstrom": [[9.228, 5.328, 0.0], [-9.228, 5.328, 0.0], [0.0, 0.0, 49.228]], "sites_fractional": [["Si", 0.0013, 0.5031, 0.5566], ["Si", 0.1717, 0.835, 0.5574], ["Si", 0.0012, 0.0035, 0.557], ["Si", 0.1695, 0.3342, 0.5575], ["Si", 0.3337, 0.665, 0.5561], ["Si", 0.337, 0.171, 0.5573], ["Si", 0.5095, 0.506, 0.5562], ["Si", 0.668, 0.8419, 0.5567], ["Si", 0.5013, 0.0028, 0.5567], ["Si", 0.6676, 0.3337, 0.5562], ["Si", 0.8314, 0.6688, 0.5573], ["Si", 0.8355, 0.1747, 0.5568], ["C", 0.1685, 0.6684, 0.5437], ["C", 0.3348, 0.0032, 0.5442], ["C", 0.1688, 0.1685, 0.5446], ["C", 0.3374, 0.4999, 0.5445], ["C", 0.4992, 0.8349, 0.544], ["C", 0.5025, 0.3363, 0.5436], ["C", 0.6702, 0.6746, 0.5437], ["C", 0.8361, 0.0057, 0.5442], ["C", 0.667, 0.1677, 0.5435], ["C", 0.8339, 0.5029, 0.5443], ["C", 0.002, 0.8348, 0.5453], ["C", 0.005, 0.3379, 0.544], ["Si", 0.1668, 0.667, 0.5056], ["Si", 0.3335, 0.0006, 0.5058], ["Si", 0.167, 0.1671, 0.5059], ["Si", 0.3337, 0.4995, 0.5058], ["Si", 0.4997, 0.8337, 0.5056], ["Si", 0.5001, 0.3335, 0.5055], ["Si", 0.6673, 0.6682, 0.5055], ["Si", 0.8338, 0.001, 0.5057], ["Si", 0.6665, 0.1666, 0.5055], ["Si", 0.8334, 0.5005, 0.5057], ["Si", 0.0003, 0.8334, 0.5061], ["Si", 0.0011, 0.3341, 0.5057], ["C", 0.1667, 0.5, 0.4929], ["C", 0.3333, 0.8333, 0.4929], ["C", 0.1667, 1.0, 0.4929], ["C", 0.3333, 0.3333, 0.4929], ["C", 0.5, 0.6667, 0.4929], ["C", 0.5, 0.1667, 0.4929], ["C", 0.6667, 0.5, 0.4929], ["C", 0.8333, 0.8333, 0.4929], ["C", 0.6667, 1.0, 0.4929], ["C", 0.8333, 0.3333, 0.4929], ["C", 0.0, 0.6667, 0.4929], ["C", 0.0, 0.1667, 0.4929], ["Si", 0.1667, 0.5, 0.4544], ["Si", 0.3333, 0.8333, 0.4544], ["Si", 0.1667, 1.0, 0.4544], ["Si", 0.3333, 0.3333, 0.4544], ["Si", 0.5, 0.6667, 0.4544], ["Si", 0.5, 0.1667, 0.4544], ["Si", 0.6667, 0.5, 0.4544], ["Si", 0.8333, 0.8333, 0.4544], ["Si", 0.6667, 1.0, 0.4544], ["Si", 0.8333, 0.3333, 0.4544], ["Si", 0.0, 0.6667, 0.4544], ["Si", 0.0, 0.1667, 0.4544], ["C", 0.1667, 0.6667, 0.4416], ["C", 0.3333, 0.0, 0.4416], ["C", 0.1667, 0.1667, 0.4416], ["C", 0.3333, 0.5, 0.4416], ["C", 0.5, 0.8333, 0.4416], ["C", 0.5, 0.3333, 0.4416], ["C", 0.6667, 0.6667, 0.4416], ["C", 0.8333, 0.0, 0.4416], ["C", 0.6667, 0.1667, 0.4416], ["C", 0.8333, 0.5, 0.4416], ["C", 0.0, 0.8333, 0.4416], ["C", 0.0, 0.3333, 0.4416], ["Si", 0.1667, 0.6667, 0.4032], ["Si", 0.3333, 0.0, 0.4032], ["Si", 0.1667, 0.1667, 0.4032], ["Si", 0.3333, 0.5, 0.4032], ["Si", 0.5, 0.8333, 0.4032], ["Si", 0.5, 0.3333, 0.4032], ["Si", 0.6667, 0.6667, 0.4032], ["Si", 0.8333, 0.0, 0.4032], ["Si", 0.6667, 0.1667, 0.4032], ["Si", 0.8333, 0.5, 0.4032], ["Si", 0.0, 0.8333, 0.4032], ["Si", 0.0, 0.3333, 0.4032], ["C", 1.0, 0.5, 0.3906], ["C", 0.1667, 0.8333, 0.3906], ["C", 0.0, 0.0, 0.3906], ["C", 0.1667, 0.3333, 0.3906], ["C", 0.3333, 0.6667, 0.3906], ["C", 0.3333, 0.1667, 0.3906], ["C", 0.5, 0.5, 0.3906], ["C", 0.6667, 0.8333, 0.3906], ["C", 0.5, 1.0, 0.3906], ["C", 0.6667, 0.3333, 0.3906], ["C", 0.8333, 0.6667, 0.3906], ["C", 0.8333, 0.1667, 0.3906], ["Si", 1.0, 0.5, 0.3521], ["Si", 0.1667, 0.8333, 0.3521], ["Si", 0.0, 0.0, 0.3521], ["Si", 0.1667, 0.3333, 0.3521], ["Si", 0.3333, 0.6667, 0.3521], ["Si", 0.3333, 0.1667, 0.3521], ["Si", 0.5, 0.5, 0.3521], ["Si", 0.6667, 0.8333, 0.3521], ["Si", 0.5, 1.0, 0.3521], ["Si", 0.6667, 0.3333, 0.3521], ["Si", 0.8333, 0.6667, 0.3521], ["Si", 0.8333, 0.1667, 0.3521], ["C", 0.1667, 0.6667, 0.3393], ["C", 0.3333, 0.0, 0.3393], ["C", 0.1667, 0.1667, 0.3393], ["C", 0.3333, 0.5, 0.3393], ["C", 0.5, 0.8333, 0.3393], ["C", 0.5, 0.3333, 0.3393], ["C", 0.6667, 0.6667, 0.3393], ["C", 0.8333, 0.0, 0.3393], ["C", 0.6667, 0.1667, 0.3393], ["C", 0.8333, 0.5, 0.3393], ["C", 0.0, 0.8333, 0.3393], ["C", 0.0, 0.3333, 0.3393], ["H", 0.1667, 0.6667, 0.3175], ["H", 0.3333, 0.0, 0.3175], ["H", 0.1667, 0.1667, 0.3175], ["H", 0.3333, 0.5, 0.3175], ["H", 0.5, 0.8333, 0.3175], ["H", 0.5, 0.3333, 0.3175], ["H", 0.6667, 0.6667, 0.3175], ["H", 0.8333, 0.0, 0.3175], ["H", 0.6667, 0.1667, 0.3175], ["H", 0.8333, 0.5, 0.3175], ["H", 0.0, 0.8333, 0.3175], ["H", 0.0, 0.3333, 0.3175], ["Si", 0.9977, 0.5004, 0.0001], ["Si", 0.17, 0.8382, 0.0004], ["Si", 0.0057, 0.0036, 0.9994], ["Si", 0.169, 0.3357, 0.0009], ["Si", 0.3323, 0.6663, 0.0008], ["Si", 0.3348, 0.1671, 0.0011], ["Si", 0.4954, 0.501, 0.9992], ["Si", 0.6668, 0.8347, 0.9993], ["Si", 0.4957, 0.0008, 0.0004], ["Si", 0.6688, 0.3376, 1.0], ["Si", 0.8355, 0.6678, 0.0003], ["Si", 0.8287, 0.1575, 0.9974], ["C", 0.1655, 0.6675, 0.0124], ["C", 0.333, 0.0013, 0.0147], ["C", 0.1687, 0.1697, 0.0131], ["C", 0.3329, 0.5011, 0.0142], ["C", 0.4998, 0.8347, 0.0124], ["C", 0.5013, 0.3367, 0.0121], ["C", 0.666, 0.6665, 0.0114], ["C", 0.8349, 0.999, 0.0124], ["C", 0.6673, 0.1675, 0.0113], ["C", 0.8337, 0.5018, 0.0139], ["C", 0.0008, 0.8347, 0.0124], ["C", 0.9964, 0.33, 0.0109], ["Si", 0.1663, 0.6669, 0.0511], ["Si", 0.3332, 0.0001, 0.0519], ["Si", 0.1669, 0.1671, 0.0513], ["Si", 0.3334, 0.5, 0.0517], ["Si", 0.5, 0.8336, 0.051], ["Si", 0.5003, 0.3342, 0.0509], ["Si", 0.6664, 0.6666, 0.0507], ["Si", 0.8336, 0.0001, 0.0508], ["Si", 0.6672, 0.1669, 0.0505], ["Si", 0.8334, 0.5004, 0.0516], ["Si", 0.0001, 0.8336, 0.051], ["Si", 0.9986, 0.332, 0.0505], ["C", 0.1667, 0.5, 0.0638], ["C", 0.3333, 0.8333, 0.0638], ["C", 0.1667, 1.0, 0.0638], ["C", 0.3333, 0.3333, 0.0638], ["C", 0.5, 0.6667, 0.0638], ["C", 0.5, 0.1667, 0.0638], ["C", 0.6667, 0.5, 0.0638], ["C", 0.8333, 0.8333, 0.0638], ["C", 0.6667, 1.0, 0.0638], ["C", 0.8333, 0.3333, 0.0638], ["C", 0.0, 0.6667, 0.0638], ["C", 0.0, 0.1667, 0.0638], ["Si", 0.1667, 0.5, 0.1023], ["Si", 0.3333, 0.8333, 0.1023], ["Si", 0.1667, 1.0, 0.1023], ["Si", 0.3333, 0.3333, 0.1023], ["Si", 0.5, 0.6667, 0.1023], ["Si", 0.5, 0.1667, 0.1023], ["Si", 0.6667, 0.5, 0.1023], ["Si", 0.8333, 0.8333, 0.1023], ["Si", 0.6667, 1.0, 0.1023], ["Si", 0.8333, 0.3333, 0.1023], ["Si", 0.0, 0.6667, 0.1023], ["Si", 0.0, 0.1667, 0.1023], ["C", 0.1667, 0.6667, 0.1151], ["C", 0.3333, 0.0, 0.1151], ["C", 0.1667, 0.1667, 0.1151], ["C", 0.3333, 0.5, 0.1151], ["C", 0.5, 0.8333, 0.1151], ["C", 0.5, 0.3333, 0.1151], ["C", 0.6667, 0.6667, 0.1151], ["C", 0.8333, 0.0, 0.1151], ["C", 0.6667, 0.1667, 0.1151], ["C", 0.8333, 0.5, 0.1151], ["C", 0.0, 0.8333, 0.1151], ["C", 0.0, 0.3333, 0.1151], ["Si", 0.1667, 0.6667, 0.1535], ["Si", 0.3333, 0.0, 0.1535], ["Si", 0.1667, 0.1667, 0.1535], ["Si", 0.3333, 0.5, 0.1535], ["Si", 0.5, 0.8333, 0.1535], ["Si", 0.5, 0.3333, 0.1535], ["Si", 0.6667, 0.6667, 0.1535], ["Si", 0.8333, 0.0, 0.1535], ["Si", 0.6667, 0.1667, 0.1535], ["Si", 0.8333, 0.5, 0.1535], ["Si", 0.0, 0.8333, 0.1535], ["Si", 0.0, 0.3333, 0.1535], ["C", 1.0, 0.5, 0.1661], ["C", 0.1667, 0.8333, 0.1661], ["C", 0.0, 0.0, 0.1661], ["C", 0.1667, 0.3333, 0.1661], ["C", 0.3333, 0.6667, 0.1661], ["C", 0.3333, 0.1667, 0.1661], ["C", 0.5, 0.5, 0.1661], ["C", 0.6667, 0.8333, 0.1661], ["C", 0.5, 1.0, 0.1661], ["C", 0.6667, 0.3333, 0.1661], ["C", 0.8333, 0.6667, 0.1661], ["C", 0.8333, 0.1667, 0.1661], ["Si", 1.0, 0.5, 0.2046], ["Si", 0.1667, 0.8333, 0.2046], ["Si", 0.0, 0.0, 0.2046], ["Si", 0.1667, 0.3333, 0.2046], ["Si", 0.3333, 0.6667, 0.2046], ["Si", 0.3333, 0.1667, 0.2046], ["Si", 0.5, 0.5, 0.2046], ["Si", 0.6667, 0.8333, 0.2046], ["Si", 0.5, 1.0, 0.2046], ["Si", 0.6667, 0.3333, 0.2046], ["Si", 0.8333, 0.6667, 0.2046], ["Si", 0.8333, 0.1667, 0.2046], ["C", 0.1667, 0.6667, 0.2174], ["C", 0.3333, 0.0, 0.2174], ["C", 0.1667, 0.1667, 0.2174], ["C", 0.3333, 0.5, 0.2174], ["C", 0.5, 0.8333, 0.2174], ["C", 0.5, 0.3333, 0.2174], ["C", 0.6667, 0.6667, 0.2174], ["C", 0.8333, 0.0, 0.2174], ["C", 0.6667, 0.1667, 0.2174], ["C", 0.8333, 0.5, 0.2174], ["C", 0.0, 0.8333, 0.2174], ["C", 0.0, 0.3333, 0.2174], ["H", 0.1667, 0.6667, 0.2391], ["H", 0.3333, 0.0, 0.2391], ["H", 0.1667, 0.1667, 0.2391], ["H", 0.3333, 0.5, 0.2391], ["H", 0.5, 0.8333, 0.2391], ["H", 0.5, 0.3333, 0.2391], ["H", 0.6667, 0.6667, 0.2391], ["H", 0.8333, 0.0, 0.2391], ["H", 0.6667, 0.1667, 0.2391], ["H", 0.8333, 0.5, 0.2391], ["H", 0.0, 0.8333, 0.2391], ["H", 0.0, 0.3333, 0.2391], ["O", 0.9036, 0.3345, 0.6443], ["O", 0.2583, 0.9901, 0.6814], ["O", 0.4848, 0.7989, 0.6336], ["O", 0.3242, 0.644, 0.968], ["Si", 0.9679, 0.6073, 0.9003], ["O", 0.7649, 0.011, 0.6366], ["O", 0.0976, 0.3926, 0.8145], ["O", 0.6897, 0.822, 0.8042], ["O", 0.1925, 0.4261, 0.6485], ["O", 0.3931, 0.1115, 0.7721], ["O", 0.0379, 0.777, 0.9111], ["Zn", 0.0271, 0.7117, 0.6599], ["Zn", 0.2423, 0.8667, 0.8987], ["O", 0.8361, 0.5084, 0.9219], ["Si", 0.057, 0.4527, 0.6585], ["O", 0.6815, 0.7881, 0.6852], ["Si", 0.8357, 0.5032, 0.9541], ["Zn", 0.3268, 0.321, 0.6142], ["O", 0.1616, 0.281, 0.7709], ["Si", 0.3242, 0.5049, 0.9538], ["O", 0.9191, 0.8036, 0.8222], ["Si", 0.6492, 0.855, 0.6226], ["Zn", 0.11, 0.9737, 0.8203], ["O", 0.8716, 0.8257, 0.7211], ["Si", 0.5923, 0.7629, 0.8338], ["O", 0.564, 0.1928, 0.6468], ["O", 0.0966, 0.5686, 0.9036], ["O", 0.8999, 0.6078, 0.687], ["O", 0.4188, 0.6904, 0.826], ["O", 0.3978, 0.6765, 0.6889], ["O", 0.6599, 0.1282, 0.7495], ["O", 0.5373, 0.5175, 0.5892], ["O", 0.3273, 0.0208, 0.9229], ["O", 0.1381, 0.6002, 0.7365], ["O", 0.0273, 0.0157, 0.9668], ["O", 0.5156, 0.9913, 0.8027], ["O", 0.7565, 0.3791, 0.7927], ["Si", 0.3362, 0.0108, 0.9543], ["Zn", 0.0217, 0.1666, 0.9404], ["Zn", 0.6965, 0.055, 0.7871], ["O", 0.6257, 0.9054, 0.8514], ["Zn", 0.2045, 0.2865, 0.6744], ["O", 0.999, 0.0024, 0.5907], ["O", 0.2982, 0.3876, 0.7073], ["Si", 0.8189, 0.7876, 0.7961], ["O", 0.0042, 0.6036, 0.7809], ["O", 0.2672, 0.9431, 0.8168], ["O", 0.8492, 0.0999, 0.7191], ["O", 0.1739, 0.3335, 0.5916], ["Zn", 0.4534, 0.0711, 0.6782], ["Zn", 0.8059, 0.6619, 0.8529], ["O", 0.1863, 0.3525, 0.9673], ["O", 0.0475, 0.4384, 0.6913], ["O", 0.8455, 0.6562, 0.9663], ["O", 0.8167, 0.1241, 0.9639], ["Zn", 0.9454, 0.5173, 0.7153], ["Zn", 0.7587, 0.6534, 0.6976], ["Si", 0.6537, 0.5801, 0.6155], ["Si", 0.7329, 0.9694, 0.943], ["Si", 0.1363, 0.7084, 0.7593], ["Si", 0.1527, 0.4474, 0.9023], ["Zn", 0.9218, 0.106, 0.6093], ["O", 0.4943, 0.001, 0.5902], ["O", 0.8379, 0.1923, 0.5894], ["O", 0.4742, 0.0022, 0.9677], ["Si", 0.9946, 0.8978, 0.7436], ["O", 0.1905, 0.8642, 0.9675], ["O", 0.7927, 0.4688, 0.7427], ["O", 0.0334, 0.2982, 0.9153], ["O", 0.0538, 0.0773, 0.6764], ["O", 0.302, 0.5106, 0.9222], ["Si", 0.073, 0.2418, 0.7999], ["O", 0.5754, 0.8819, 0.7247], ["O", 0.5753, 0.4549, 0.6931], ["O", 0.3481, 0.1821, 0.5906], ["O", 0.3408, 0.1537, 0.9684], ["O", 0.6649, 0.3277, 0.5891], ["Si", 0.6791, 0.0582, 0.7218], ["Zn", 0.7287, 0.1555, 0.6549], ["Zn", 0.4156, 0.8789, 0.8372], ["O", 0.9229, 0.9049, 0.7731], ["O", 0.8199, 0.6718, 0.5911], ["O", 0.6353, 0.1071, 0.6932], ["Zn", 0.2346, 0.5378, 0.7113], ["O", 0.9768, 0.5015, 0.967], ["Zn", 0.5053, 0.1678, 0.6088], ["O", 0.7613, 0.6286, 0.7821], ["O", 0.2011, 0.438, 0.8725], ["O", 0.6997, 0.7376, 0.6295], ["O", 0.6315, 0.6516, 0.8477], ["Zn", 0.5798, 0.3814, 0.6577], ["O", 0.6661, 0.8404, 0.9664], ["O", 0.6659, 0.8631, 0.5896], ["O", 0.4868, 0.483, 0.6366], ["O", 0.53, 0.6135, 0.7269], ["O", 0.0772, 0.8069, 0.7458], ["O", 0.8631, 0.9636, 0.9269], ["Zn", 0.8726, 0.9627, 0.694], ["Zn", 0.2603, 0.5236, 0.84], ["Zn", 0.2793, 0.1951, 0.7578], ["O", 0.3701, 0.8647, 0.8742], ["Zn", 0.3481, 0.8246, 0.6082], ["O", 0.9022, 0.1764, 0.7874], ["Si", 0.1649, 0.0328, 0.6613], ["O", 0.1134, 0.6096, 0.644], ["O", 0.067, 0.8879, 0.6429], ["Zn", 0.9265, 0.3842, 0.8036], ["Zn", 0.9934, 0.168, 0.7471], ["O", 0.7352, 0.5064, 0.632], ["O", 0.6161, 0.9648, 0.9229], ["Zn", 0.8325, 0.4105, 0.6133], ["O", 0.3257, 0.6551, 0.5893], ["Si", 0.8263, 0.5248, 0.7739], ["Si", 0.5488, 0.7445, 0.7062], ["Zn", 0.0063, 0.8357, 0.6059], ["Zn", 0.9678, 0.8631, 0.9374], ["O", 0.9076, 0.5902, 0.8702], ["Si", 0.3657, 0.9718, 0.7897], ["O", 0.2901, 0.8165, 0.7728], ["O", 0.6902, 0.3664, 0.9669], ["Zn", 0.1607, 0.4983, 0.6079], ["O", 0.2726, 0.1897, 0.6468], ["O", 0.1041, 0.0664, 0.7369], ["O", 0.0015, 0.5047, 0.5899], ["O", 0.1056, 0.1446, 0.8194], ["Zn", 0.5614, 0.9164, 0.8875], ["O", 0.1765, 0.8325, 0.591], ["Si", 0.4659, 0.4429, 0.7174], ["O", 0.4645, 0.3391, 0.7414], ["Zn", 0.5917, 0.2656, 0.7557], ["Zn", 0.4151, 0.6079, 0.6522], ["O", 0.468, 0.503, 0.966]]}, "structure_after_r2scan": {"lattice_angstrom": [[9.228, 5.328, 0.0], [-9.228, 5.328, 0.0], [0.0, 0.0, 49.228]], "sites_fractional": [["Si", 0.9983, 0.5007, 0.5561], ["Si", 0.1701, 0.8326, 0.5573], ["Si", 0.999, 0.0007, 0.5574], ["Si", 0.1684, 0.3329, 0.5578], ["Si", 0.3314, 0.6626, 0.5556], ["Si", 0.3348, 0.1679, 0.5572], ["Si", 0.5068, 0.5026, 0.5561], ["Si", 0.6647, 0.8365, 0.5567], ["Si", 0.4993, 0.0002, 0.5569], ["Si", 0.664, 0.3307, 0.5561], ["Si", 0.8285, 0.6651, 0.5569], ["Si", 0.8335, 0.171, 0.5565], ["C", 0.1662, 0.6662, 0.5435], ["C", 0.3334, 0.0008, 0.5442], ["C", 0.1665, 0.1662, 0.5449], ["C", 0.3358, 0.4979, 0.5444], ["C", 0.4977, 0.8328, 0.5441], ["C", 0.4999, 0.3336, 0.5436], ["C", 0.6676, 0.6713, 0.5436], ["C", 0.8334, 0.0021, 0.5446], ["C", 0.6656, 0.1655, 0.5436], ["C", 0.8308, 0.4998, 0.5441], ["C", 0.0001, 0.8326, 0.5455], ["C", 0.0027, 0.3351, 0.5441], ["Si", 0.1665, 0.6667, 0.5054], ["Si", 0.3333, 0.0002, 0.5058], ["Si", 0.1666, 0.1667, 0.506], ["Si", 0.3336, 0.4991, 0.5057], ["Si", 0.4995, 0.8334, 0.5056], ["Si", 0.4998, 0.3331, 0.5055], ["Si", 0.6669, 0.6677, 0.5054], ["Si", 0.8334, 0.0004, 0.5058], ["Si", 0.6662, 0.1662, 0.5055], ["Si", 0.8327, 0.4999, 0.5056], ["Si", 0.0001, 0.8331, 0.5061], ["Si", 0.0009, 0.3336, 0.5057], ["C", 0.1667, 0.5, 0.4929], ["C", 0.3333, 0.8333, 0.4929], ["C", 0.1667, 1.0, 0.4929], ["C", 0.3333, 0.3333, 0.4929], ["C", 0.5, 0.6667, 0.4929], ["C", 0.5, 0.1667, 0.4929], ["C", 0.6667, 0.5, 0.4929], ["C", 0.8333, 0.8333, 0.4929], ["C", 0.6667, 1.0, 0.4929], ["C", 0.8333, 0.3333, 0.4929], ["C", 0.0, 0.6667, 0.4929], ["C", 0.0, 0.1667, 0.4929], ["Si", 0.1667, 0.5, 0.4544], ["Si", 0.3333, 0.8333, 0.4544], ["Si", 0.1667, 1.0, 0.4544], ["Si", 0.3333, 0.3333, 0.4544], ["Si", 0.5, 0.6667, 0.4544], ["Si", 0.5, 0.1667, 0.4544], ["Si", 0.6667, 0.5, 0.4544], ["Si", 0.8333, 0.8333, 0.4544], ["Si", 0.6667, 1.0, 0.4544], ["Si", 0.8333, 0.3333, 0.4544], ["Si", 0.0, 0.6667, 0.4544], ["Si", 0.0, 0.1667, 0.4544], ["C", 0.1667, 0.6667, 0.4416], ["C", 0.3333, 0.0, 0.4416], ["C", 0.1667, 0.1667, 0.4416], ["C", 0.3333, 0.5, 0.4416], ["C", 0.5, 0.8333, 0.4416], ["C", 0.5, 0.3333, 0.4416], ["C", 0.6667, 0.6667, 0.4416], ["C", 0.8333, 0.0, 0.4416], ["C", 0.6667, 0.1667, 0.4416], ["C", 0.8333, 0.5, 0.4416], ["C", 0.0, 0.8333, 0.4416], ["C", 0.0, 0.3333, 0.4416], ["Si", 0.1667, 0.6667, 0.4032], ["Si", 0.3333, 0.0, 0.4032], ["Si", 0.1667, 0.1667, 0.4032], ["Si", 0.3333, 0.5, 0.4032], ["Si", 0.5, 0.8333, 0.4032], ["Si", 0.5, 0.3333, 0.4032], ["Si", 0.6667, 0.6667, 0.4032], ["Si", 0.8333, 0.0, 0.4032], ["Si", 0.6667, 0.1667, 0.4032], ["Si", 0.8333, 0.5, 0.4032], ["Si", 0.0, 0.8333, 0.4032], ["Si", 0.0, 0.3333, 0.4032], ["C", 1.0, 0.5, 0.3906], ["C", 0.1667, 0.8333, 0.3906], ["C", 0.0, 0.0, 0.3906], ["C", 0.1667, 0.3333, 0.3906], ["C", 0.3333, 0.6667, 0.3906], ["C", 0.3333, 0.1667, 0.3906], ["C", 0.5, 0.5, 0.3906], ["C", 0.6667, 0.8333, 0.3906], ["C", 0.5, 1.0, 0.3906], ["C", 0.6667, 0.3333, 0.3906], ["C", 0.8333, 0.6667, 0.3906], ["C", 0.8333, 0.1667, 0.3906], ["Si", 1.0, 0.5, 0.3521], ["Si", 0.1667, 0.8333, 0.3521], ["Si", 0.0, 0.0, 0.3521], ["Si", 0.1667, 0.3333, 0.3521], ["Si", 0.3333, 0.6667, 0.3521], ["Si", 0.3333, 0.1667, 0.3521], ["Si", 0.5, 0.5, 0.3521], ["Si", 0.6667, 0.8333, 0.3521], ["Si", 0.5, 1.0, 0.3521], ["Si", 0.6667, 0.3333, 0.3521], ["Si", 0.8333, 0.6667, 0.3521], ["Si", 0.8333, 0.1667, 0.3521], ["C", 0.1667, 0.6667, 0.3393], ["C", 0.3333, 0.0, 0.3393], ["C", 0.1667, 0.1667, 0.3393], ["C", 0.3333, 0.5, 0.3393], ["C", 0.5, 0.8333, 0.3393], ["C", 0.5, 0.3333, 0.3393], ["C", 0.6667, 0.6667, 0.3393], ["C", 0.8333, 0.0, 0.3393], ["C", 0.6667, 0.1667, 0.3393], ["C", 0.8333, 0.5, 0.3393], ["C", 0.0, 0.8333, 0.3393], ["C", 0.0, 0.3333, 0.3393], ["H", 0.1667, 0.6667, 0.3175], ["H", 0.3333, 0.0, 0.3175], ["H", 0.1667, 0.1667, 0.3175], ["H", 0.3333, 0.5, 0.3175], ["H", 0.5, 0.8333, 0.3175], ["H", 0.5, 0.3333, 0.3175], ["H", 0.6667, 0.6667, 0.3175], ["H", 0.8333, 0.0, 0.3175], ["H", 0.6667, 0.1667, 0.3175], ["H", 0.8333, 0.5, 0.3175], ["H", 0.0, 0.8333, 0.3175], ["H", 0.0, 0.3333, 0.3175], ["Si", 0.9979, 0.499, 0.0001], ["Si", 0.1695, 0.8368, 0.0004], ["Si", 0.0056, 0.0022, 0.9997], ["Si", 0.1689, 0.3344, 0.001], ["Si", 0.3322, 0.6648, 0.0006], ["Si", 0.3345, 0.1662, 0.001], ["Si", 0.4958, 0.4995, 0.9993], ["Si", 0.6669, 0.8333, 0.9995], ["Si", 0.4956, 0.9994, 0.0003], ["Si", 0.6681, 0.3359, 0.9999], ["Si", 0.8352, 0.6665, 0.0003], ["Si", 0.8291, 0.1562, 0.9974], ["C", 0.1657, 0.6665, 0.0121], ["C", 0.3329, 0.0002, 0.0145], ["C", 0.1687, 0.1687, 0.0131], ["C", 0.333, 0.5002, 0.0141], ["C", 0.4997, 0.8334, 0.0122], ["C", 0.501, 0.3353, 0.0121], ["C", 0.6661, 0.6653, 0.0114], ["C", 0.8348, 0.9978, 0.0124], ["C", 0.6673, 0.1662, 0.0111], ["C", 0.8336, 0.5005, 0.0137], ["C", 0.0005, 0.8331, 0.0123], ["C", 0.9966, 0.329, 0.0108], ["Si", 0.1664, 0.6667, 0.0509], ["Si", 0.3331, 0.9998, 0.0518], ["Si", 0.167, 0.167, 0.0512], ["Si", 0.3334, 0.4998, 0.0516], ["Si", 0.4999, 0.8334, 0.0508], ["Si", 0.5002, 0.3339, 0.0509], ["Si", 0.6664, 0.6662, 0.0506], ["Si", 0.8337, 0.9998, 0.0507], ["Si", 0.6671, 0.1665, 0.0504], ["Si", 0.8333, 0.5002, 0.0515], ["Si", 0.9999, 0.8333, 0.051], ["Si", 0.9986, 0.3317, 0.0504], ["C", 0.1667, 0.5, 0.0638], ["C", 0.3333, 0.8333, 0.0638], ["C", 0.1667, 1.0, 0.0638], ["C", 0.3333, 0.3333, 0.0638], ["C", 0.5, 0.6667, 0.0638], ["C", 0.5, 0.1667, 0.0638], ["C", 0.6667, 0.5, 0.0638], ["C", 0.8333, 0.8333, 0.0638], ["C", 0.6667, 1.0, 0.0638], ["C", 0.8333, 0.3333, 0.0638], ["C", 0.0, 0.6667, 0.0638], ["C", 0.0, 0.1667, 0.0638], ["Si", 0.1667, 0.5, 0.1023], ["Si", 0.3333, 0.8333, 0.1023], ["Si", 0.1667, 1.0, 0.1023], ["Si", 0.3333, 0.3333, 0.1023], ["Si", 0.5, 0.6667, 0.1023], ["Si", 0.5, 0.1667, 0.1023], ["Si", 0.6667, 0.5, 0.1023], ["Si", 0.8333, 0.8333, 0.1023], ["Si", 0.6667, 1.0, 0.1023], ["Si", 0.8333, 0.3333, 0.1023], ["Si", 0.0, 0.6667, 0.1023], ["Si", 0.0, 0.1667, 0.1023], ["C", 0.1667, 0.6667, 0.1151], ["C", 0.3333, 0.0, 0.1151], ["C", 0.1667, 0.1667, 0.1151], ["C", 0.3333, 0.5, 0.1151], ["C", 0.5, 0.8333, 0.1151], ["C", 0.5, 0.3333, 0.1151], ["C", 0.6667, 0.6667, 0.1151], ["C", 0.8333, 0.0, 0.1151], ["C", 0.6667, 0.1667, 0.1151], ["C", 0.8333, 0.5, 0.1151], ["C", 0.0, 0.8333, 0.1151], ["C", 0.0, 0.3333, 0.1151], ["Si", 0.1667, 0.6667, 0.1535], ["Si", 0.3333, 0.0, 0.1535], ["Si", 0.1667, 0.1667, 0.1535], ["Si", 0.3333, 0.5, 0.1535], ["Si", 0.5, 0.8333, 0.1535], ["Si", 0.5, 0.3333, 0.1535], ["Si", 0.6667, 0.6667, 0.1535], ["Si", 0.8333, 0.0, 0.1535], ["Si", 0.6667, 0.1667, 0.1535], ["Si", 0.8333, 0.5, 0.1535], ["Si", 0.0, 0.8333, 0.1535], ["Si", 0.0, 0.3333, 0.1535], ["C", 1.0, 0.5, 0.1661], ["C", 0.1667, 0.8333, 0.1661], ["C", 0.0, 0.0, 0.1661], ["C", 0.1667, 0.3333, 0.1661], ["C", 0.3333, 0.6667, 0.1661], ["C", 0.3333, 0.1667, 0.1661], ["C", 0.5, 0.5, 0.1661], ["C", 0.6667, 0.8333, 0.1661], ["C", 0.5, 1.0, 0.1661], ["C", 0.6667, 0.3333, 0.1661], ["C", 0.8333, 0.6667, 0.1661], ["C", 0.8333, 0.1667, 0.1661], ["Si", 1.0, 0.5, 0.2046], ["Si", 0.1667, 0.8333, 0.2046], ["Si", 0.0, 0.0, 0.2046], ["Si", 0.1667, 0.3333, 0.2046], ["Si", 0.3333, 0.6667, 0.2046], ["Si", 0.3333, 0.1667, 0.2046], ["Si", 0.5, 0.5, 0.2046], ["Si", 0.6667, 0.8333, 0.2046], ["Si", 0.5, 1.0, 0.2046], ["Si", 0.6667, 0.3333, 0.2046], ["Si", 0.8333, 0.6667, 0.2046], ["Si", 0.8333, 0.1667, 0.2046], ["C", 0.1667, 0.6667, 0.2174], ["C", 0.3333, 0.0, 0.2174], ["C", 0.1667, 0.1667, 0.2174], ["C", 0.3333, 0.5, 0.2174], ["C", 0.5, 0.8333, 0.2174], ["C", 0.5, 0.3333, 0.2174], ["C", 0.6667, 0.6667, 0.2174], ["C", 0.8333, 0.0, 0.2174], ["C", 0.6667, 0.1667, 0.2174], ["C", 0.8333, 0.5, 0.2174], ["C", 0.0, 0.8333, 0.2174], ["C", 0.0, 0.3333, 0.2174], ["H", 0.1667, 0.6667, 0.2391], ["H", 0.3333, 0.0, 0.2391], ["H", 0.1667, 0.1667, 0.2391], ["H", 0.3333, 0.5, 0.2391], ["H", 0.5, 0.8333, 0.2391], ["H", 0.5, 0.3333, 0.2391], ["H", 0.6667, 0.6667, 0.2391], ["H", 0.8333, 0.0, 0.2391], ["H", 0.6667, 0.1667, 0.2391], ["H", 0.8333, 0.5, 0.2391], ["H", 0.0, 0.8333, 0.2391], ["H", 0.0, 0.3333, 0.2391], ["O", 0.9008, 0.2865, 0.6429], ["O", 0.2508, 0.957, 0.6804], ["O", 0.4722, 0.7699, 0.6338], ["O", 0.3239, 0.6404, 0.9676], ["Si", 0.9714, 0.5996, 0.9009], ["O", 0.7502, 0.9835, 0.6373], ["O", 0.0837, 0.3531, 0.8118], ["O", 0.6736, 0.79, 0.803], ["O", 0.1932, 0.388, 0.6504], ["O", 0.3617, 0.0471, 0.7732], ["O", 0.0411, 0.7685, 0.9117], ["Zn", 0.9484, 0.6264, 0.651], ["Zn", 0.2464, 0.858, 0.9001], ["O", 0.8365, 0.5024, 0.9219], ["Si", 0.0521, 0.4081, 0.6577], ["O", 0.6674, 0.7223, 0.6874], ["Si", 0.835, 0.5, 0.9542], ["Zn", 0.3108, 0.2982, 0.6157], ["O", 0.1286, 0.2558, 0.7645], ["Si", 0.3254, 0.5013, 0.9539], ["O", 0.9089, 0.7837, 0.8215], ["Si", 0.6367, 0.8296, 0.6227], ["Zn", 0.1047, 0.9388, 0.8184], ["O", 0.883, 0.7812, 0.7192], ["Si", 0.5767, 0.7226, 0.8335], ["O", 0.5673, 0.1805, 0.6477], ["O", 0.097, 0.5567, 0.9041], ["O", 0.8422, 0.5215, 0.6824], ["O", 0.4051, 0.6531, 0.8256], ["O", 0.3862, 0.6239, 0.6892], ["O", 0.6458, 0.0768, 0.7496], ["O", 0.5343, 0.5109, 0.5891], ["O", 0.3253, 0.0177, 0.9228], ["O", 0.1219, 0.5666, 0.7345], ["O", 0.0291, 0.0129, 0.967], ["O", 0.5015, 0.9455, 0.8031], ["O", 0.7267, 0.3301, 0.7849], ["Si", 0.3354, 0.0097, 0.9543], ["Zn", 0.0276, 0.1601, 0.9412], ["Zn", 0.6788, 0.9833, 0.7873], ["O", 0.6158, 0.861, 0.8524], ["Zn", 0.1972, 0.241, 0.6747], ["O", 0.9936, 0.9963, 0.5912], ["O", 0.2712, 0.3313, 0.71], ["Si", 0.8047, 0.755, 0.7956], ["O", 0.9811, 0.5438, 0.78], ["O", 0.2475, 0.8848, 0.8181], ["O", 0.8329, 0.0496, 0.7161], ["O", 0.1735, 0.3349, 0.5919], ["Zn", 0.4465, 0.0576, 0.6778], ["Zn", 0.8005, 0.6367, 0.8528], ["O", 0.1869, 0.35, 0.9673], ["O", 0.0348, 0.3942, 0.6906], ["O", 0.8462, 0.6543, 0.966], ["O", 0.8189, 0.1208, 0.9638], ["Zn", 0.9389, 0.4851, 0.7114], ["Zn", 0.7415, 0.5844, 0.7072], ["Si", 0.6552, 0.5622, 0.6144], ["Si", 0.7379, 0.9661, 0.9432], ["Si", 0.12, 0.6596, 0.7603], ["Si", 0.1563, 0.4383, 0.9023], ["Zn", 0.9065, 0.0887, 0.6108], ["O", 0.4936, 0.9981, 0.5906], ["O", 0.834, 0.1846, 0.5896], ["O", 0.4727, 0.9998, 0.9674], ["Si", 0.9876, 0.86, 0.7443], ["O", 0.1888, 0.8629, 0.9672], ["O", 0.7949, 0.4795, 0.7383], ["O", 0.0404, 0.2863, 0.9148], ["O", 0.037, 0.0306, 0.6774], ["O", 0.3056, 0.5049, 0.922], ["Si", 0.0568, 0.2071, 0.7952], ["O", 0.5645, 0.8344, 0.7237], ["O", 0.5443, 0.3889, 0.6964], ["O", 0.3441, 0.1748, 0.5905], ["O", 0.3405, 0.1526, 0.9682], ["O", 0.6585, 0.3227, 0.5894], ["Si", 0.6644, 0.0115, 0.7212], ["Zn", 0.7184, 0.1261, 0.6572], ["Zn", 0.4012, 0.8379, 0.8393], ["O", 0.8957, 0.8655, 0.7708], ["O", 0.8149, 0.6652, 0.5907], ["O", 0.6188, 0.0677, 0.6937], ["Zn", 0.2199, 0.4935, 0.7113], ["O", 0.976, 0.4984, 0.9669], ["Zn", 0.4987, 0.1625, 0.61], ["O", 0.7501, 0.5922, 0.7839], ["O", 0.2048, 0.4322, 0.8722], ["O", 0.6874, 0.7133, 0.6298], ["O", 0.6231, 0.6094, 0.8435], ["Zn", 0.6201, 0.3858, 0.6607], ["O", 0.6682, 0.8376, 0.9664], ["O", 0.6599, 0.8503, 0.5899], ["O", 0.493, 0.451, 0.6365], ["O", 0.5073, 0.5595, 0.7289], ["O", 0.0703, 0.7743, 0.7523], ["O", 0.8657, 0.9556, 0.9271], ["Zn", 0.8516, 0.8999, 0.6919], ["Zn", 0.2376, 0.481, 0.837], ["Zn", 0.2558, 0.1522, 0.7637], ["O", 0.372, 0.8481, 0.876], ["Zn", 0.3496, 0.8207, 0.6079], ["O", 0.8783, 0.1319, 0.7911], ["Si", 0.1443, 0.9843, 0.6611], ["O", 0.0938, 0.5611, 0.643], ["O", 0.0404, 0.8355, 0.6439], ["Zn", 0.8984, 0.3278, 0.7981], ["Zn", 0.0071, 0.1425, 0.7358], ["O", 0.7537, 0.5021, 0.6307], ["O", 0.6229, 0.9621, 0.9225], ["Zn", 0.8284, 0.3553, 0.6098], ["O", 0.3224, 0.6523, 0.5888], ["Si", 0.8079, 0.4908, 0.7709], ["Si", 0.534, 0.6901, 0.7072], ["Zn", 0.0038, 0.8295, 0.6056], ["Zn", 0.9692, 0.854, 0.9388], ["O", 0.9148, 0.5837, 0.8703], ["Si", 0.3458, 0.9118, 0.7911], ["O", 0.2744, 0.7543, 0.7748], ["O", 0.6888, 0.3645, 0.9668], ["Zn", 0.156, 0.4998, 0.6071], ["O", 0.2425, 0.1398, 0.6448], ["O", 0.1032, 0.0262, 0.7375], ["O", 0.9942, 0.4999, 0.5893], ["O", 0.1308, 0.1189, 0.8072], ["Zn", 0.5618, 0.8942, 0.8883], ["O", 0.1751, 0.8288, 0.591], ["Si", 0.4392, 0.3852, 0.7205], ["O", 0.4422, 0.2895, 0.7458], ["Zn", 0.5569, 0.1945, 0.7605], ["Zn", 0.4188, 0.5754, 0.6519], ["O", 0.4693, 0.5005, 0.9661]]}, "definitions": "The barrier for holes is the channel's valence edge less the insulator's, and that for electrons is the insulator's conduction edge less the channel's. By our own rule, the glass's valence edge passes over one filled level for every 20 anions, which in oxides usually puts it 0.2 to 0.7 eV under the highest, and with nitrogen can put it further. Its conduction edge passes over up to as many empty levels that are spread over fewer than ten atoms.", "run_times": ["r²SCAN and HSE06 on the channel's crystal (8 atoms): 8 s on 16 vCPUs (Intel Xeon).", "melt, quench and vibrations of the glass with PET-MAD, 6 runs (127 atoms): 2,845 to 3,026 s each on 4 vCPUs (AMD EPYC).", "r²SCAN relaxation of the glass in the DFT code, 6 runs (127 atoms): 466 to 552 s each on 16 vCPUs (AMD EPYC, Intel Xeon).", "levels of the glass in the DFT code, once with HSE06 and twice with dielectric-dependent PBE0, 6 runs (127 atoms): 373 to 699 s each on 16 vCPUs (AMD EPYC).", "melt and quench of the insulator on the channel with PET-MAD, 10 runs (300 atoms): 920 to 1,855 s each on 16 vCPUs (AMD EPYC, Intel Xeon).", "r²SCAN relaxation of the stack in the DFT code, 10 runs (396 atoms): 322 to 882 s each on 16 vCPUs (Intel Xeon)."]}